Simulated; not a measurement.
{"formula": "WSe2", "space_group": "R3m", "property": "point defect", "of": {"defect": "Re on W's site"}, "method": {"name": "HSE06 supercell at one k-point, with the atoms held where r²SCAN+rVV10 left them after a search in PBEsol, and corrected for its size", "program": "VASP 6.6.1, with our DFT code for the band gap and the permittivities, and pydefect 0.10.1 for the correction"}, "notes": ["Charges from +3 to −1 were calculated, in a supercell of 48 atoms whose images lie 10.1 Å apart. There, at one mean-value k-point, away from Γ, VASP relaxed 16 defect structures with PBEsol, and then, with r²SCAN+rVV10, the best at each charge that the defect held. A relaxation stops, often at its first step in the second functional, once it is predicted to gain under 4 meV more in the first or 8 meV in the second, and that gain is counted. One that runs out of steps may have up to 50 meV left. The size correction (after Kumagai and Oba) uses a static permittivity of 6.3 to 14.6 by axis.", "Spin–orbit coupling is left out, though it is strong in the 5d shell of Re, so any level or spin that involves that shell is less sure.", "The remaining notes are on the crystal's structure and ground state.", "The gap in r²SCAN+rVV10 is typically 20 to 30% too narrow, by our tests.", "With spin–orbit coupling a gap in r²SCAN+rVV10 is usually too narrow, so it needn't be nearer the real one than the gap without."], "caution": "Some of these results are doubtful; see the notes after them.", "values": {"stable_charges": null, "transition_levels": null}, "structure": {"cell": {"a": 3.302, "c": 19.741}, "sites": [["W", "3a", 0, 0, 0], ["Se", "3a", 0, 0, 0.2491], ["Se", "3a", 0, 0, 0.4177]], "relaxed_in": "r²SCAN+rVV10", "starting_structure": "a calculated one from the Alexandria database"}, "ground_state": {"method": "r²SCAN+rVV10", "program": "our DFT code", "energy_above_hull_meV_per_atom": 0, "magnetic_order": "none"}, "notes_on_the_results": {"notes": ["VASP then ran HSE06 on three of the defect's structures and on the perfect cell, with the atoms held. Those are the states that were stable in r²SCAN or might become so, with any other spin that lay lowest in PBEsol but that neither of the two could hold, and the hybrid hasn't tested any other charge. The valence-band top is the perfect cell's highest level, moved by r²SCAN's step from its k-point to the true top, and the gap of 1.5 eV is HSE06's by our DFT code. These values leave out spin–orbit coupling, which narrows the ground state's gap by 0.15 eV.", "Its levels in HSE06 aren't settled, since not every run finished soundly.", "Counting from the valence-band top, the study from r²SCAN+rVV10's energies, in the same gap, has (+1/0) at 1.06 eV.", "These further numbers aren't settled. HSE06 has only a state at a charge of +1, and so no level."], "on_the_method": {"known_error": "Twenty donors' levels were 0.13 eV from measured ones on average, but the eight deeper than 0.1 eV were 0.3 off and the worst 1.2."}}, "run_times": {"this_property": ["Our DFT code, r²SCAN single point, 2 runs (3 atoms): 5 s (196 k-points) and 8 s (722 k-points) on 4 vCPUs (AMD EPYC).", "Our DFT code, r²SCAN single point with band energies, 4 runs (3 atoms): from 5 s (196 k-points, bands at 26 k-points) to 8 s (196 k-points, bands at 112 k-points) on 4 vCPUs (AMD EPYC), summing to 24 s.", "Our DFT code, HSE06 single point with band energies (3 atoms, 256 k-points, bands at 4 k-points): 21 s on 16 vCPUs (AMD EPYC).", "Our DFT code, r²SCAN DFPT Γ-point phonons, permittivity and Born charges with their ground state (3 atoms, 256 k-points, further k-points of its own for the field's response): 15 s on 4 vCPUs (AMD EPYC).", "pydefect, finite-size charge corrections, 16 runs: 2 to 3 s each on 4 vCPUs, summing to 33 s.", "Its runs, timed or not, include those on the perfect crystal, and the semilocal search for the defect's structures."]}}